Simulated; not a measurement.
{"formula": "TlNiO3", "space_group": "P2_1/c", "property": "effective masses", "method": {"name": "r²SCAN+U without spin–orbit coupling or phonons, as the bare bands' conductivity masses, averaged over each edge's carriers at 300 K", "program": "The DFT code and BoltzTraP2 26.3.1", "known_error": "We have no test on magnets, whose masses depend strongly on the functional and the U."}, "notes": ["A carrier's mass is the harmonic mean over directions.", "The distance to the next band is the least at one k-point, among the states within 0.1 eV of the edge.", "A density-of-states mass is that of one band with both spins which would hold as many carriers.", "The moments are held in their order, which a real crystal may have lost at 300 K. Another order, even of nearly the same energy, can halve or double a heavy mass.", "These masses can depend strongly on the U, and with the same U two codes differed by a quarter in one of our tests. Real carriers in such a crystal may hop as small polarons, which are left out.", "Coordinates of k are in the reciprocal axes of the conventional cell.", "The remaining notes are on the crystal's structure and ground state.", "In our tests on oxides of divalent Mn or Ni, the gap in r²SCAN with a U was mostly too narrow, by up to 1.8 eV.", "r²SCAN+U can choose the wrong magnetic order, or give one to a crystal that really has none."], "caution": "Some of these results are doubtful; see the notes after them.", "values": {"electron_mass_mₑ": 0.76, "electron_masses_by_direction_mₑ": {"at 16° from the normal to the ab plane": 0.44, "along b": 0.86, "at 16° from a": 1.8}, "electron_density_of_states_mass_mₑ": 0.85, "effective_density_of_conduction_states_at_300_K_per_cm3": 2e+19, "conduction_bottom_at": "near k = (0.11, 0.01, 0.19)", "distance_to_the_next_conduction_band_of_its_spin_eV": 0.45, "distance_to_the_conduction_bottom_of_the_other_spin_eV": 0.49, "hole_mass_mₑ": 0.78, "hole_masses_by_direction_mₑ": {"at 6° from the normal to the ab plane": 7.2, "across that direction": 0.54}, "hole_density_of_states_mass_mₑ": 0.7, "effective_density_of_valence_states_at_300_K_per_cm3": 1.5e+19, "valence_top_at": "zone-boundary point k = (0.5, 0, −1)", "distance_to_the_next_valence_band_of_its_spin_eV": 0.04, "distance_to_the_valence_top_of_the_other_spin_eV": 0.58}, "structure": {"cell": {"a": 5.262, "b": 5.383, "c": 9.226, "beta": 124.81}, "sites": [["Tl", "4e", 0.2328, 0.0498, 0.7485], ["Ni", "2a", 0, 0, 0], ["Ni", "2d", 0.5, 0, 0.5], ["O", "4e", 0.1572, 0.1969, 0.4464], ["O", "4e", 0.2487, 0.7128, 0.4403], ["O", "4e", 0.3647, 0.0454, 0.2603]], "relaxed_in": "r²SCAN+U (U = 2.4 eV on Ni)", "starting_structure": "a measured one from the Crystallography Open Database"}, "ground_state": {"method": "r²SCAN+U", "program": "dft", "energy_above_hull_meV_per_atom": 49, "magnetic_order": "ferromagnetic"}, "notes_on_the_results": {"notes": ["The gap of these bands, 0.30 eV, is well under HSE06's, 1.13, but HSE06 can overstate the gaps of such compounds, so either may be the nearer.", "The real crystal may be a metal, without these band edges.", "The remaining notes are on the crystal's structure and ground state.", "The gap depends on the magnetic order: on the k-points of the final runs in r²SCAN+U, an order with opposed spins at +18.0 meV per Ni has a gap about 0.6 eV wider than the given order's."]}, "run_times": {"this_property": ["r²SCAN+U single point with band energies, 7 runs (20 atoms, 192 k-points, spin-polarised): from 19 s (bands at 1 k-point) to 74 s (bands at 320 k-points) on 16 vCPUs (AMD EPYC), summing to 5.1 min.", "BoltzTraP2, band interpolation and Boltzmann transport (20 atoms, 9 bands, 634 irreducible k-points): 31 s on 4 vCPUs (Intel Xeon).", "Together these used 83 vCPU-minutes."]}}